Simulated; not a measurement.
{"formula": "Ta12O29", "space_group": "C2/m", "property": "lattice thermal conductivity", "of": {"temperature_K": 300}, "method": {"name": "the phonons' Boltzmann equation with three-phonon, four-phonon and isotope scattering but none by electrons, and wave-like tunnelling between branches, on forces from r²SCAN", "program": "The DFT code, phono3py 4.13 and FourPhonon 1.3, with our own scripts for the force constants", "known_error": "Our test against measurement left out runs that failed such a check."}, "notes": ["In r²SCAN the crystal has no gap, or one of under 0.1 eV. Heat that electrons carry, which is most of a good metal's, is left out, and so is their scattering of phonons. In our test, InAs, InSb and black phosphorus, whose calculated gaps are under 0.1 eV, came within 13% of their measured conductivities. Cu, TiC and θ-TaN came within 15% of the lattice's part in published calculations that have that scattering, but W was 4 times as high. Al was about 2 to 3.5 times as high as published even without it. TiN, HfN, TaC and NbC, which were checked for their high values, were 4 to 9 times as high as published lattice parts.", "An element's sites are numbered in the order in which the structure lists them.", "The supercells' electrons are smeared by 0.2 eV, which weakens any anomaly that comes from the Fermi surface.", "Wavevectors q are in the reciprocal axes of the conventional cell.", "The values leave out spin–orbit coupling."], "caution": "Some of these results are doubtful; see the notes after them.", "structure": {"cell": {"a": 20.686, "b": 3.841, "c": 15.647, "beta": 113.09}, "sites": [["Ta", "4i", 0.0391, 0, 0.1318], ["Ta", "4i", 0.0677, 0, 0.6], ["Ta", "4i", 0.12, 0, 0.4034], ["Ta", "4i", 0.1452, 0, 0.8699], ["Ta", "4i", 0.2243, 0, 0.1344], ["Ta", "4i", 0.3037, 0, 0.4024], ["O", "2a", 0, 0, 0], ["O", "4i", 0.0316, 0, 0.4387], ["O", "4i", 0.0556, 0, 0.8648], ["O", "4i", 0.0766, 0, 0.2808], ["O", "4i", 0.1019, 0, 0.7246], ["O", "4i", 0.1383, 0, 0.1421], ["O", "4i", 0.1655, 0, 0.5709], ["O", "4i", 0.1894, 0, 0.0016], ["O", "4i", 0.2184, 0, 0.416], ["O", "4i", 0.249, 0, 0.8593], ["O", "4i", 0.2724, 0, 0.2768], ["O", "4i", 0.333, 0, 0.1385], ["O", "4i", 0.3667, 0, 0.5564], ["O", "4i", 0.4152, 0, 0.4156], ["O", "4i", 0.4557, 0, 0.854]], "relaxed_in": "r²SCAN", "starting_structure": "a guess, made by putting other elements into another crystal's structure, and relaxing or resizing it with learned potentials"}, "values": {"conductivity_W_per_m_K": null}, "ground_state": {"method": "r²SCAN", "program": "dft", "energy_above_hull_meV_per_atom": 19, "magnetic_order": "none"}, "notes_on_the_results": {"notes": ["The conductivity isn't settled, since the mesh of phonons is too coarse for it.", "The solution itself came to 4.96 W/(m K), as a mean over directions. That and the figures below may be far off, and count as no values. The force constants were fitted to the forces in 70 randomly displaced supercells, without the long-range forces of Born charges, which need a gap.", "By direction, the solution came to 3.42 W/(m K) along a, 7.16 along b and 4.01 along c, and its principal values are 3.37, 4.36 and 7.16. The lowest lies 13° from a.", "The heat capacity is 2.26 MJ/(m³ K). In displacements as large as classical thermal motion's, the cubic forces are 15% of the harmonic ones. The strongest bonds set that figure, which says little of a loosely held atom. Over all the modes, most of which carry little heat, the phonons' widths are on average 2.1% of their frequencies. Four-phonon collisions make 9% of the scattering of those that carry the heat.", "Half of the heat is carried by phonons below 56 cm⁻¹, and nine tenths below 236, in a spectrum that reaches 1036. Half is carried by free paths of over 23 nm, in modes that hold 0.98% of the heat capacity. Half is carried by phonons that are faster than 2.4 km/s, and half by those that live longer than 9.2 ps. These medians follow whichever modes still carry the heat, so more scattering can raise them. Those figures are of the mean over directions. In the worst one, half of the heat is carried by modes that hold 0.20% of the heat capacity, and the carriers' velocities have a median component that way of 1.8 km/s, and their lifetimes a median of 16 ps. In the best, those are 1.7%, 2.3 km/s and 3.4 ps.", "By frequency, in steps of 50 cm⁻¹ from zero, the shares of the heat are 47, 20, 17, 4, 2, 2, 2 and 1%, with 5% above 400. By branch, counted from the lowest at each wavevector, the first 6 carry 25, 17, 6, 1, 2 and 2%, and the other 117 together 46%.", "These are the 8 modes with the largest shares of the heat on this mesh of 126 wavevectors, each with its number of equivalent wavevectors, its frequency, speed and lifetime, and their joint share: branch 1 at q = (1/3, 0, 0), ×2, 14 cm⁻¹, 2.3 km/s, 370 ps, 5.5%; branch 2 at q = (0, 0, 1/3), ×2, 19 cm⁻¹, 2.3 km/s, 180 ps, 3.9%; branch 1 at q = (1/3, 0, −1/3), ×2, 18 cm⁻¹, 2.3 km/s, 150 ps, 3.2%; branch 1 at q = (1/3, 1/7, 0), ×4, 35 cm⁻¹, 2.8 km/s, 36 ps, 3.2%; branch 2 at q = (0, 1/7, 0), ×2, 31 cm⁻¹, 2.3 km/s, 78 ps, 3.1%; branch 2 at q = (1/3, 0, 0), ×2, 20 cm⁻¹, 4.8 km/s, 43 ps, 2.8%; branch 1 at q = (0, 1/7, 0), ×2, 29 cm⁻¹, 2.5 km/s, 59 ps, 2.7%; branch 1 at q = (0, 0, 1/3), ×2, 19 cm⁻¹, 2.3 km/s, 120 ps, 2.6%. The modes nearest Γ also stand for the longer waves that the mesh misses, so their shares, and those of the lowest frequencies, depend on the mesh.", "It would be 10% higher without four-phonon scattering, the same with one isotope of each element, and the same by relaxation times. Tunnelling between modes gives 14% of it, or 0.69 W/(m K), which is left out of the shares of the heat above. Our own correction for the longest sound waves, which phono3py's mesh samples poorly, gives 12% of the conductivity. In grains of 100 nm, whose walls scatter every phonon, it is 3.51 W/(m K), or 71% as much. That includes 0.69 W/(m K) of tunnelling, which was calculated again with the walls' scattering added to the modes' widths. Of the heat in those grains, tunnelling aside, half is carried below 97 cm⁻¹ and nine tenths below 326, and the lowest three branches carry 29%. With tunnelling, the conductivity within such a grain is 2.25 W/(m K) along a, 5.81 along b and 2.45 along c. Tunnelling isn't calculated again for the mean values without four-phonon scattering and with one isotope of each element, but is held at 0.69 W/(m K).", "By the fitted force constants, the lowest optical mode at Γ is 36 cm⁻¹, moving the atoms mostly along b, with 92% of its kinetic energy on Ta (75% on Ta1); and the lowest mode of the waves that double the cell, at q = (0, 0, 1/2), is 27 cm⁻¹, moving the atoms mostly along b, with 86% of its kinetic energy on Ta (56% on Ta1 and 15% on Ta5) and 14% on O. Under 40 cm⁻¹ the fit can be off by tens of cm⁻¹, and can hide a weak instability. A mode can be low because its atoms are heavy, so these shares needn't show which atom is held most loosely.", "A separate calculation of its harmonic spectrum, by frozen waves, found no imaginary mode at its own wavevectors.", "The remaining notes are on the crystal's structure and ground state.", "The ground state's Fermi level lies about 0.8 eV above a gap of about 2.5 eV, with 2 electrons between them for every 41 atoms."]}, "run_times": {"this_property": ["Drawing of randomly displaced supercells: 5 s on 4 vCPUs (AMD EPYC).", "r²SCAN single point, 74 runs: from 44 s (123 atoms, 12 k-points) to 8.7 min (205 atoms, 18 k-points) on 16 vCPUs, summing to 4.0 h.", "phono3py and FourPhonon, phonon Boltzmann transport with three-phonon scattering and randomly sampled four-phonon processes, after a fit of force constants to given forces (41 atoms, 126 three-phonon q-points): 16 min on 16 vCPUs (AMD EPYC).", "Together these used 68 vCPU-hours."]}}